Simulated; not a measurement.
{"formula": "La2PdPt", "space_group": "Amm2", "property": "Bader charges", "method": {"name": "r²SCAN, with Bader's analysis of the density", "program": "our DFT code", "known_error": "In our tests on over 100 crystals, our DFT code's and VASP's mean charges of an element differed by 0.01 e in the median, and by about 0.3 e at most, in perchlorates, where our DFT code's match a calculation with all the electrons."}, "notes": ["A Bader charge is not an oxidation state: in a salt it's usually smaller, and in an alloy it also counts how the atoms share the space.", "Our own script averages the atoms' charges, and gives any maximum of the density on a bond between two like atoms of a non-metal or metalloid to those atoms.", "Electrons between the atoms, as in an electride, count as an atom's unless the density has a maximum there.", "The values leave out spin–orbit coupling."], "values": {"mean_charges_e": {"La": 1.44, "Pd": -1.28, "Pt": -1.61}, "mean_basin_volumes_Å3": {"La": 22.6, "Pd": 26.9, "Pt": 29.7}}, "structure": {"cell": {"a": 4.595, "b": 3.984, "c": 11.11}, "sites": [["La", "2a", 0, 0, 0], ["La", "2b", 0.5, 0, 0.2697], ["Pd", "2a", 0, 0, 0.7237], ["Pt", "2b", 0.5, 0, 0.5447]], "relaxed_in": "r²SCAN", "starting_structure": "a calculated one from the Open Quantum Materials Database"}, "ground_state": {"method": "r²SCAN", "program": "our DFT code", "energy_above_hull_meV_per_atom": 0, "magnetic_order": "none"}, "run_times": {"this_property": ["Our DFT code, r²SCAN single point with Bader charges (4 atoms, 2,112 k-points): 60 s on 4 vCPUs (AMD EPYC)."]}}